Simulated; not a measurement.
{"formula": "Rh5Pt6Zn", "space_group": "Immm", "property": "plasma frequency and Fermi velocity", "method": {"name": "r²SCAN", "program": "The DFT code and BoltzTraP2 26.3.1", "known_error": "In our tests on 28 metals, its plasma frequencies missed the measured ones by 13% in the median and were mostly too high, most of all in the magnets Fe and FeSn, at 1.7 and 2.6 times the measured."}, "notes": ["BoltzTraP2 interpolated the bands from 11197 irreducible k-points. The sums over the Fermi surface are at 300 K, without spin–orbit coupling. The plasma frequency is Drude's, unscreened. All electrons are taken to have one mean free path λ, which isn't calculated. Correlations that make electrons heavier are left out.", "These are the figures of the magnetic order that is given, and can change much with that order.", "The remaining notes are on the crystal's structure and ground state.", "The magnetic orders were compared without spin–orbit coupling, which is strong on Rh, and can change which is lowest.", "r²SCAN can give a metal moments that are too large, or that the real one lacks, and can choose the wrong order."], "values": {"plasma_frequency_eV": 4.22, "rms_fermi_velocity_1e5_m_per_s": 2.88, "resistivity_times_mean_free_path_1e-16_ohm_m2": 9.14, "lowest_plasma_frequency_eV": 3.76, "highest_plasma_frequency_eV": 4.46, "resistivity_times_mean_free_path_along_best_axis_1e-16_ohm_m2": 8.25, "resistivity_times_mean_free_path_along_worst_axis_1e-16_ohm_m2": 11.3, "spin_polarisation_of_current_percent": 14}, "structure": {"cell": {"a": 3.87, "b": 7.767, "c": 11.579}, "sites": [["Rh", "2a", 0, 0, 0], ["Rh", "4i", 0, 0, 0.3332], ["Rh", "4j", 0.5, 0, 0.1644], ["Pt", "4h", 0, 0.2472, 0.5], ["Pt", "8l", 0, 0.2526, 0.1664], ["Zn", "2d", 0.5, 0, 0.5]], "relaxed_in": "r²SCAN", "starting_structure": "a calculated one from the Alexandria database"}, "ground_state": {"method": "r²SCAN", "program": "dft", "energy_above_hull_meV_per_atom": 24, "magnetic_order": "ferromagnetic"}, "notes_on_the_results": {"notes": ["The plasma frequency is 4.46 eV along a, 4.42 along b and 3.76 along c, with a root mean square of 4.22.", "The resistivity times λ is 8.25 × 10⁻¹⁶ Ω m² along a, 8.45 along b and 11.3 along c, with a harmonic mean of 9.14.", "The mean plasma frequency is 3.19 eV for the majority spin and 2.77 eV for the minority spin, which add in squares. In these sums the two spins have 0.60 and 0.60 states per eV and atom, with root-mean-square velocities of 3.08 and 2.66 × 10⁵ m/s. With one relaxation time, the current's spin polarisation is 14%, in favour of the majority spin."]}, "run_times": {"this_property": ["r²SCAN single point with band energies, 50 runs (12 atoms, 640 k-points, spin-polarised): from 30 s (bands at 414 k-points) to 2.3 min (bands at 379 k-points) on 16 vCPUs, summing to 45 min.", "BoltzTraP2, band interpolation and Boltzmann transport, 4 runs (12 atoms): from 9 s (22 bands, 192 irreducible k-points) to 21 s (23 bands, 1,319 irreducible k-points) on 4 vCPUs (AMD EPYC), summing to 49 s.", "BoltzTraP2, band interpolation and Boltzmann transport, 2 runs (12 atoms, 23 bands): 54 s (3,789 irreducible k-points) and 6.7 min (11,197 irreducible k-points) on 32 vCPUs (Intel Xeon).", "Together these used 16 vCPU-hours."]}}